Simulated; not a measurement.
{"formula": "Cs2AgAuCl6", "space_group": "I4/mmm", "property": "vacancy", "of": {"defect": "Cs vacancy", "charge": 0}, "method": {"name": "r²SCAN+rVV10 supercell, relaxed in a fixed cell", "program": "dft", "known_error": "In 25 pure metals the vacancy's energy was 0.3 eV from the measured one on average and up to 1.1 eV off, and five vacancies other than O's in compounds with a gap were 0.2 to 1.1 eV too low; no alloy or metallic compound was checked, and of magnetic compounds only two oxides, whose O vacancies were 0.3 and 0.9 eV too high."}, "notes": ["It is in a supercell of 60 atoms that repeats every 12.6 Å.", "In the compound the chemical potential of Cs is at most its element's, and wherever it is lower, the vacancy costs less by as much.", "Only the neutral defect was calculated, though in a crystal with a gap a charged one may cost less.", "The values leave out spin–orbit coupling.", "The remaining notes are on the crystal's structure and ground state.", "r²SCAN+rVV10 puts Cu's and Ag's filled d levels too high, so such a compound's gap is typically 1 to 2 eV too narrow, and can close."], "caution": "Some of these results are doubtful; see the notes after them.", "structure": {"cell": {"a": 7.199, "c": 10.977}, "sites": [["Cs", "4d", 0, 0.5, 0.25], ["Ag", "2a", 0, 0, 0], ["Au", "2b", 0, 0, 0.5], ["Cl", "4e", 0, 0, 0.2188], ["Cl", "8h", 0.2698, 0.2698, 0]], "relaxed_in": "r²SCAN+rVV10", "starting_structure": "a measured one from the Crystallography Open Database"}, "values": {"formation_energy_with_its_atom_put_in_its_element_eV": 5.21, "the_same_with_no_atom_moved_eV": 5.3, "element_as": "bcc Cs (space group Im-3m)", "change_of_net_moment_muB": null}, "ground_state": {"method": "r²SCAN+rVV10", "program": "dft", "energy_above_hull_meV_per_atom": 0, "magnetic_order": "none"}, "notes_on_the_results": {"notes": ["Relaxing moves the nearest atoms: 12 Cl by 0.06 Å outwards on average.", "It has no moment in this cell, where both spins share an odd number of electrons equally, though a lone vacancy would have at least one unpaired. The crystal's gap in r²SCAN+rVV10 is 0.48 eV, and the vacancy leaves 1.0 holes in the valence band or near it. Electrons or holes crowd the band of so small a cell, and an estimate of that, 0.19 eV, has been taken off the energy. Even so, the vacancy's energy can lie 0.5 eV from a lone one's.", "Many real oxides, nitrides and halides trap a hole on one or two anions beside a cation's vacancy, and a functional without exact exchange tends to spread it. So such a vacancy's empty levels may lie much deeper in the gap, and nothing here shows that it is a shallow acceptor.", "A learned potential (PET-OMat) gave DFT its first guess, and found no other low minimum by pushing the atoms around this vacancy.", "The remaining notes are on the crystal's structure and ground state.", "Its volume ends 5% smaller than in the measured structure from which it began, which is beyond the usual error.", "Learned potentials relaxed some other structures of this formula and put them higher, and DFT didn't calculate them, so one may still be lower."]}, "run_times": {"this_property": ["The learned potential PET-OMat, relaxations of a supercell with a vacancy (59 atoms, 1 defect position): 41 s on 16 vCPUs (AMD EPYC).", "r²SCAN+rVV10 relaxation in a fixed cell, 2 runs (8 k-points, 4 steps): 40 s (60 atoms) and 44 s (59 atoms) on 16 vCPUs (AMD EPYC).", "r²SCAN+rVV10 single point, 4 runs (59 atoms): from 26 s (8 k-points) to 76 s (3×3×3 k-mesh) on 16 vCPUs (AMD EPYC), summing to 3.5 min.", "r²SCAN+rVV10 single point, 2 runs (10 atoms): 14 s (48 k-points) and 31 s (162 k-points) on 4 vCPUs (AMD EPYC).", "Together these used 92 vCPU-minutes.", "Its runs, timed or not, include those on the perfect crystal, but not any shared ones behind its element's energy."]}}